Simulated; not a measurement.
{"formula": "TaNiRuPd", "space_group": "Pmmm", "property": "magnetic ground state among collinear orders", "method": {"name": "r²SCAN", "program": "dft", "known_error": "On metals of V to Ni other than oxides and halides in our tests, it told rightly whether a magnet has a net moment or is an antiferromagnet in 82 of 96, made strong magnets' net moments 14% too large on average, and gave moments to 13 of 22 that have no magnetic order. Its competing phases and elements may have used any of our builds. Put on one zero, their energies agreed within 0.13 meV per atom in nine of ten, but about one magnetic run in fifty ended in another state."}, "notes": ["The moments are spins alone, and a site's is that within a sphere whose radius is about 0.4 of its atom's shortest bond.", "The values with spin–orbit coupling rest on a further run, with no atom moved and the spins started along c. All the others leave it out.", "Moments that are too large can reverse the polarisation's sign, as they do in iron.", "In our tests r²SCAN made most magnetic metals' net moments too large, a few by over half. A weak moment can be several times too large, and even a large one may not be real."], "caution": "Some of these results are doubtful; see the notes after them.", "values": {"magnetic_order": "ferromagnetic", "kind_of_order_is_decided_in_this_method": true, "net_moment_μB_per_formula_unit": 0.59, "magnetisation_T": 0.12, "site_moments_μB": {"Ta": -0.07, "Ni": 0.43, "Ru": 0.23, "Pd": 0.1}, "spin_polarisation_at_fermi_level_percent": -50, "with_spin_orbit": {"sizes_of_spin_moments_μB": {"Ni": 0.44, "Ru": 0.24}, "net_spin_moment_μB_per_formula_unit": 0.61}, "without_it_on_the_same_k_points": {"sizes_of_spin_moments_μB": {"Ni": 0.43, "Ru": 0.23}, "net_spin_moment_μB_per_formula_unit": 0.6}, "list_of_orders": [{"order": "parallel spins", "energy_meV_per_magnetic_atom": 0}, {"order": "spins opposed in all of the Ni–Ni pairs at 3.72 Å (0.3 μB on Ni and no moment on Ru)", "energy_meV_per_magnetic_atom": 6.7}, {"order": "no moments", "energy_meV_per_magnetic_atom": 9.1}]}, "structure": {"cell": {"a": 3.718, "b": 3.735, "c": 4.015}, "sites": [["Ta", "1a", 0, 0, 0], ["Ni", "1g", 0, 0.5, 0.5], ["Ru", "1f", 0.5, 0.5, 0], ["Pd", "1d", 0.5, 0, 0.5]], "relaxed_in": "r²SCAN", "starting_structure": "a calculated one from the Alexandria database"}, "ground_state": {"method": "r²SCAN", "program": "dft", "energy_above_hull_meV_per_atom": 47}, "notes_on_the_results": {"notes": ["By their coarse meshes of k-points, the list's energies can be several meV off.", "The polarisation is averaged over about 0.1 eV, and is negative since it favours the minority spin.", "DFT often gives a metal weak moments that the real one lacks, so this one's may not be real.", "This is the lowest state found from 11 collinear starts. The list's distances and energies, per Ni or Ru atom, are from rougher runs with fewer k-points, on the structure relaxed from parallel spins. With the two compared states relaxed and with the full k-points, the best other state lies 6.3 meV per Ni or Ru atom higher."]}}